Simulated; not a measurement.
{"formula": "PuTa4O11", "space_group": "P6_322", "property": "relaxed structure and formation energy", "method": {"name": "r²SCAN+U (U = 1 eV on Pu)", "program": "dft", "known_error": "On 18 oxides and halides of Np and Pu in our tests, each left out of the fit of its elements' energies, it missed measured formation enthalpies by 0.04 eV per atom on average, but, partly against estimated enthalpies, it put some halides 0.05 to 0.27 too low."}, "notes": ["A learned potential took the relaxation's first steps, and DFT finished it. No distortion of lower symmetry was looked for, except any that an order of spins or orbitals brings, so the crystal may be unstable against one.", "The values with spin–orbit coupling rest on a further run, with no atom moved and the spins started along c. All the others leave it out.", "The hull is built from a list of measured and predicted phases of these elements, in the same method. Most of those were relaxed by a learned potential and then loosely by DFT, which in a few left the potential's cell as it was.", "The energies of the metals with a U, and of O₂, F₂ and Cl₂, each have a shift that is fitted to measured formation enthalpies.", "The density takes Pu's mass number as 244.", "The states at the Fermi level are averaged over about 0.1 eV.", "A label such as Ta1 counts that element's sites, in the structure's order.", "The formation energy is relative to Pu's fitted energy, bcc Ta and O₂'s fitted energy.", "Our list of phases has no other structure of this formula, so none was compared.", "The moments on plutonium are the spins alone, without the orbital moment, which opposes the spin and is usually as large or larger. The real moments on plutonium, and their order, may be quite different, or they may vanish. With five 5f electrons plutonium's real moment is about 1 μB at most, and with six it is zero, so a larger spin here doesn't mean a larger real moment.", "Plutonium has no stable isotope, so this crystal is radioactive.", "The formation energy isn't corrected for spin–orbit coupling.", "r²SCAN+U can choose the wrong magnetic order, or give one to a crystal that really has none."], "caution": "Some of these results are doubtful; see the notes after them.", "structure": {"cell": {"a": 6.251, "c": 12.36}, "sites": [["Pu", "2c", "1/3", "2/3", 0.25], ["Ta", "2d", "1/3", "2/3", 0.75], ["Ta", "6g", 0.6443, 0, 0], ["O", "4f", "1/3", "2/3", 0.0356], ["O", "6g", 0.2449, 0, 0], ["O", "12i", 0.0543, 0.4318, 0.6564]], "relaxed_in": "r²SCAN+U (U = 1 eV on Pu)", "before_relaxation": {"source": "a guess, made by putting other elements into another crystal's structure, and relaxing or resizing it with learned potentials", "space_group": "P6_322", "cell": {"a": 6.257, "c": 12.367}, "sites": [["Pu", "2c", "1/3", "2/3", 0.25], ["Ta", "2d", "1/3", "2/3", 0.75], ["Ta", "6g", 0.6435, 0, 0], ["O", "4f", "1/3", "2/3", 0.0367], ["O", "6g", 0.2456, 0, 0], ["O", "12i", 0.0534, 0.4333, 0.6563]]}}, "values": {"formation_energy_eV_per_atom": -3.269, "energy_above_hull_meV_per_atom": 9, "band_gap_eV": 0.0, "states_at_fermi_level_per_eV_per_atom": 0.27, "unenhanced_sommerfeld_coefficient_mJ_per_K2_per_mol_of_atoms": 0.65, "density_g_per_cm3": 9.08, "volume_Å3_per_atom": 13.07, "magnetic_order": "ferromagnetic", "kind_of_order_is_decided_in_this_method": true, "net_moment_μB_per_formula_unit": 6.0, "band_gap_with_spin_orbit_eV": 0.0, "states_at_fermi_level_with_spin_orbit_per_eV_per_atom": 0.29, "dimensions_of_bonding": 3, "is_polar": false, "nearest_neighbours_Å": {"Ta–O": 1.97, "Pu–O": 2.47}, "neighbours": {"Pu": "8 O (6 at 2.47 and 2 at 2.65 Å)", "Ta1": "6 O at 1.99 Å [TaO₆ octahedron, angles 82 to 101°]", "Ta2": "7 O (6 at 1.97 to 2.06 and 1 at 2.50 Å) [distorted TaO₇ pentagonal bipyramid]", "O1": "3 Ta at 2.06 Å and 1 Pu at 2.65 Å", "O2": "3 Ta (2 at 1.97 and 1 at 2.50 Å, the nearest two 155° apart)", "O3": "2 Ta at 1.98 and 1.99 Å (137° apart) and 1 Pu at 2.47 Å"}, "shortest_distances_of_other_pairs_Å": {"Ta–Ta": 3.49, "Pu–Ta": 3.61}, "lowest_mixture_of_other_formulas": [{"formula": "PuTa7O19", "space_group": "P-6c2", "share_of_atoms": 0.787, "formation_energy_eV_per_atom": -3.28, "structure_is_by_analogy": true}, {"formula": "PuTaO4", "space_group": "P2_1/c", "share_of_atoms": 0.2, "formation_energy_eV_per_atom": -3.472, "structure_is_by_analogy": true}, {"formula": "Ta", "space_group": "P-42_1m", "share_of_atoms": 0.013, "formation_energy_eV_per_atom": -0.01, "lies_below_the_elements_reference": true, "structure_is_from": "the Materials Project"}], "energy_above_that_mixture_meV_per_atom": 9}, "notes_on_the_results": {"notes": ["Through its 8 O, Pu shares edges with 9 Ta. Through its 6 O, Ta1 shares edges with 3 Pu, and corners with 6 Ta (Ta–O–Ta 137°). Through its 7 O, Ta2 shares edges with 2 Pu and 4 Ta, and corners with 4 Ta.", "The relaxed crystal is itself among the listed phases, one built by analogy with a form of SrTa₄O₁₁.", "An order of the f orbitals strains the crystal by up to 0.5% and shifts atoms by up to 0.04 Å, which is averaged out in the structure that is given.", "Occupations of the f shells' natural orbitals, out of 1 for each spin, with U = 1 eV on Pu: Pu, majority 0.99 × 4, 0.98, 0.26, 0.07 and minority 0.05, 0.03, 0.02, 0.01 × 4. These 5f orbitals are found without spin–orbit coupling, which would mix them, so the real states are combinations of them.", "The electrons with a U may settle in several states, and this is the lowest that a search found in this cell. The orbitals with a U have less symmetry than the starting structure, and the atoms were free to follow.", "Its Fermi level lies about 0.2 eV above a gap of about 1.1 eV, with 2 electrons between them for every 32 atoms.", "The crystal comes out as a metal with its U, which suits insulators: a U favours moments, and an order of charges or orbitals that would open a gap can be missed."]}, "run_times": {"relaxation_and_ground_state": ["The learned potential PET-OMat, first guess at the structure, which DFT may not use (32 atoms): 12 s on 4 vCPUs (AMD EPYC).", "r²SCAN+U single point, 8 runs (32 atoms, spin-polarised): from 73 s (18 k-points, light settings) to 5.3 min (32 k-points) on 4 vCPUs (Intel Xeon), summing to 28 min.", "r²SCAN+U single point, 17 runs (spin-polarised): from 57 s (32 atoms, 48 k-points, light settings) to 11 min (64 atoms, 128 k-points) on 16 vCPUs (Intel Xeon), summing to 52 min.", "r²SCAN+U search for the lowest filling of the orbitals, 3 runs (32 atoms, spin-polarised, light settings): from 61 s (12 k-points) to 20 min (18 k-points) on 4 vCPUs (Intel Xeon), summing to 37 min.", "r²SCAN+U single point, with its SCF unconverged, 2 runs (32 atoms, spin-polarised): 12 min (24 k-points) and 15 min (32 k-points) on 4 vCPUs (Intel Xeon).", "r²SCAN+U relaxation, 7 runs (spin-polarised): from 7.5 min (32 atoms, 216 k-points, 2 steps) to 58 min (64 atoms, 48 k-points, 16 steps) on 16 vCPUs (Intel Xeon), summing to 2.8 h.", "r²SCAN+U relaxation (64 atoms, 128 k-points, spin-polarised, 2 steps): 23 min on 32 vCPUs (Intel Xeon).", "r²SCAN+U single point with band energies, 3 runs (32 atoms, 256 k-points, spin-polarised): from 4.5 min (bands at 10 k-points) to 11 min (bands at 101 k-points) on 16 vCPUs (Intel Xeon), summing to 21 min.", "r²SCAN+U single point with density of states (32 atoms, 75 k-points, 600-point k-mesh for the density of states, spin-polarised): 4.8 min on 16 vCPUs (Intel Xeon).", "r²SCAN+U+SOC single point with density of states (32 atoms, 75 k-points, 600-point k-mesh for the density of states): 50 min on 16 vCPUs (Intel Xeon).", "Together these used 98 vCPU-hours."]}}